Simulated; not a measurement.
{"formula": "NiRh3Ir12", "space_group": "P4/mmm", "property": "plasma frequency and Fermi velocity", "method": {"name": "r²SCAN", "program": "The DFT code and BoltzTraP2 26.3.1", "known_error": "In our tests on 28 metals, its plasma frequencies missed the measured ones by 13% in the median and were mostly too high, most of all in the magnets Fe and FeSn, at 1.7 and 2.6 times the measured."}, "notes": ["BoltzTraP2 interpolated the bands from 11025 irreducible k-points. The sums over the Fermi surface are at 300 K, without spin–orbit coupling. The plasma frequency is Drude's, unscreened. All electrons are taken to have one mean free path λ, which isn't calculated. Correlations that make electrons heavier are left out.", "These are the figures of the magnetic order that is given, and can change much with that order.", "The remaining notes are on the crystal's structure and ground state.", "r²SCAN can give a metal moments that are too large, or that the real one lacks, and can choose the wrong order."], "caution": "The crystal's structure or ground state is in some doubt; see the notes after the results.", "values": {"plasma_frequency_eV": 6.93, "rms_fermi_velocity_1e5_m_per_s": 5.19, "resistivity_times_mean_free_path_1e-16_ohm_m2": 5.81, "lowest_plasma_frequency_eV": 6.07, "highest_plasma_frequency_eV": 7.32, "resistivity_times_mean_free_path_along_best_axis_1e-16_ohm_m2": 5.26, "resistivity_times_mean_free_path_along_worst_axis_1e-16_ohm_m2": 7.34, "spin_polarisation_of_current_percent": -21}, "structure": {"cell": {"a": 3.824, "c": 15.249}, "sites": [["Ni", "1a", 0, 0, 0], ["Rh", "1b", 0, 0, 0.5], ["Rh", "2g", 0, 0, 0.248], ["Ir", "1c", 0.5, 0.5, 0], ["Ir", "1d", 0.5, 0.5, 0.5], ["Ir", "2h", 0.5, 0.5, 0.2487], ["Ir", "4i", 0, 0.5, 0.1228], ["Ir", "4i", 0, 0.5, 0.3739]], "relaxed_in": "r²SCAN", "starting_structure": "a calculated one from the Alexandria database"}, "ground_state": {"method": "r²SCAN", "program": "dft", "energy_above_hull_meV_per_atom": 33, "magnetic_order": "ferromagnetic", "kind_of_order_is_decided_in_this_method": false}, "notes_on_the_results": {"notes": ["The plasma frequency is 7.32 eV in the ab plane and 6.07 along c, with a root mean square of 6.93.", "The resistivity times λ is 5.26 × 10⁻¹⁶ Ω m² in the ab plane and 7.34 along c, with a harmonic mean of 5.81.", "The mean plasma frequency is 4.36 eV for the majority spin and 5.38 eV for the minority spin, which add in squares. In these sums the two spins have 0.47 and 0.48 states per eV and atom, with root-mean-square velocities of 4.64 and 5.68 × 10⁵ m/s. With one relaxation time, the current's spin polarisation is 21%, in favour of the minority spin.", "The remaining notes are on the crystal's structure and ground state.", "The magnetic order is undecided, since the lowest states are too close to rank with confidence."]}, "run_times": {"this_property": ["r²SCAN single point with band energies, 73 runs (16 atoms, 1,152 k-points, spin-polarised): from 53 s (bands at 291 k-points) to 3.5 min (bands at 306 k-points) on 16 vCPUs, summing to 2.4 h.", "BoltzTraP2, band interpolation and Boltzmann transport, 5 runs (16 atoms): from 9 s (39 bands, 45 irreducible k-points) to 41 s (42 bands, 1,539 irreducible k-points) on 4 vCPUs (AMD EPYC), summing to 95 s.", "BoltzTraP2, band interpolation and Boltzmann transport, 2 runs (16 atoms, 42 bands): 2.0 min (4,075 irreducible k-points) and 12 min (11,025 irreducible k-points) on 32 vCPUs (AMD EPYC).", "Together these used 45 vCPU-hours."]}}